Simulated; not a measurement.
{"formula": "CrSnO2", "space_group": "R-3m", "property": "magnetocrystalline anisotropy and orbital moments", "method": {"name": "r²SCAN with spin–orbit coupling, by second variation with a local stand-in for r²SCAN's exchange–correlation kernel in the spins' response", "program": "dft", "known_error": "On 20 ferromagnetic metals in our tests, given their measured structures and orders, it had the measured easy direction for 15 and the anisotropy constant within a factor of two for 10, but another order can reverse its sign."}, "notes": ["These values belong to the calculated collinear order, which may well not be the real one, and another order would have others.", "The finest k-mesh has 6,272 points, with 43 empty bands and a smearing of 0.1 eV.", "The remaining notes are on the crystal's structure and ground state.", "r²SCAN+U can choose the wrong magnetic order, or give one to a crystal that really has none."], "caution": "The crystal's structure or ground state is in some doubt; see the notes after the results.", "values": {"anisotropy_constant_MJ_per_m3": null}, "structure": {"cell": {"a": 3.062, "c": 19.649}, "sites": [["Cr", "3a", 0, 0, 0], ["Sn", "3b", 0, 0, 0.5], ["O", "6c", 0, 0, 0.3833]], "relaxed_in": "r²SCAN+U (U = 1 eV on Cr)", "starting_structure": "a calculated one from the Alexandria database"}, "ground_state": {"method": "r²SCAN+U", "program": "dft", "energy_above_hull_meV_per_atom": 95, "magnetic_order": "ferromagnetic", "kind_of_order_is_decided_in_this_method": false}, "notes_on_the_results": {"notes": ["None of the figures below is given as a value, since it is an oxide or a halide that comes out as a metal, which is often false and then spoils the anisotropy.", "Spin–orbit coupling is added to the collinear state by second variation. In r²SCAN the spin moments within atomic spheres are Cr 2.49 μB. This calculation leaves out the U, so its moments and gap differ from the ground state's. The net spin moment gives μ₀M = 0.65 T.", "The easy axis comes out as c. Spins at right angles to it, along a, cost 0.0318 meV per magnetic atom more, so K = 0.096 MJ/m³, to within about 0.006 from the k-points and their smearing.", "Orbital moments within atomic spheres, in second variation, with the spins along c and then along a, and positive where parallel to the atom's spin: Cr −0.027 and −0.024 μB.", "The remaining notes are on the crystal's structure and ground state.", "The magnetic order is undecided, since the lowest states are too close to rank with confidence.", "The crystal comes out as a metal with its U, which suits insulators: a U favours moments, and an order of charges or orbitals that would open a gap can be missed."]}, "run_times": {"this_property": ["r²SCAN single point with force-theorem magnetic anisotropy (4 atoms, 784 k-points, spin-polarised): 35 s on 4 vCPUs (Intel Xeon).", "r²SCAN single point with force-theorem magnetic anisotropy (4 atoms, 784 k-points, 6,272-point k-mesh for the non-self-consistent bands, spin-polarised): 23 s on 16 vCPUs (AMD EPYC).", "pymatgen, Ewald sums of magnetic dipoles: 2 s on 4 vCPUs (AMD EPYC).", "Together these used 8.6 vCPU-minutes."]}}